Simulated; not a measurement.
{"formula": "MnCoAs", "space_group": "P-62m", "property": "orbital make-up of the electronic states", "method": {"name": "r²SCAN, with Löwdin's projections of the states", "program": "our DFT code", "known_error": "In our tests on 61 crystals, our DFT code and VASP agreed within 0.05 eV on a centre and 1 point on a share nine times in ten, but another choice of orbitals often changes a share by 10 to 60% of itself, and typically moves a centre by 0.1 eV, or by 0.3 for an early metal's d and 0.7 for a metal's p."}, "notes": ["Our DFT code projects the states on free atoms' orbitals, made orthogonal by Löwdin's method, and our own script averages over energy, so counts and shares are approximate.", "A shell's centre is the mean energy of the middle 80% of its filled states, over all its element's atoms, and its marks are the means around their 10% and 90% points. Its count includes its share of the bonds, so a formally empty shell has one too.", "Energies are from the Fermi level, and states are counted down to −12 eV, or −17 for As 4s and As 4p. A shell may have gaps between its marks, so its centre is a mean and needn't be a level. Weight in a distant band can pull a mark far out, and the centre too.", "Densities of states are of both spins, and are converged to about 5%, except beside narrow peaks and in dips. Those at the Fermi level are averaged over about 0.1 eV, so beside a steep edge they take in its tail.", "The rest of the states lies in shells that aren't named, such as most elements' outer s, or in no orbital, as between the atoms. Most metals' empty p shells aren't projected on, so their neighbours' counts and shares take in part of that weight.", "The remaining notes are on the crystal's structure and ground state.", "r²SCAN puts the magnetic metals Cr, Fe and Co too low in energy beside many of their compounds, so one that has been made can seem unstable, most of all where that element is among its competing phases.", "r²SCAN can give a metal moments that are too large, or that the real one lacks, and can choose the wrong order.", "r²SCAN's large moments on Mn made several metals' volumes over 5% too large in our tests."], "caution": "The crystal's structure or ground state is in some doubt; see the notes after the results.", "structure": {"cell": {"a": 6.107, "c": 3.663}, "sites": [["Mn", "3f", 0.4232, 0, 0], ["Co", "3g", 0.7538, 0, 0.5], ["As", "1a", 0, 0, 0], ["As", "2d", "1/3", "2/3", 0.5]], "relaxed_in": "r²SCAN", "starting_structure": "a calculated one from the Open Quantum Materials Database"}, "values": {"filled_shells": {"Mn 3d": {"electrons_per_atom": 5.6, "centre_eV": -3.22, "lower_mark_eV": -5.3, "upper_mark_eV": -1.3}, "Co 3d": {"electrons_per_atom": 8.0, "centre_eV": -2.05, "lower_mark_eV": -4.4, "upper_mark_eV": -0.8}, "As 4s": {"electrons_per_atom": 1.6, "centre_eV": -12.88, "lower_mark_eV": -13.8, "upper_mark_eV": -8.4}, "As 4p": {"electrons_per_atom": 4.0, "centre_eV": -5.28, "lower_mark_eV": -7.3, "upper_mark_eV": -2.2}}, "states_at_the_fermi_level_per_eV_per_atom": 0.47, "mean_states_per_eV_per_atom_in_ranges_from_the_fermi_level": {"−1.5 to 0 eV": 0.82, "−0.3 to 0 eV": 0.46, "0 to 0.3 eV": 0.54, "0 to 1.5 eV": 0.74}, "shares_at_the_fermi_level_percent": {"Co 3d": 48, "Mn 3d": 27, "As 4p": 15, "As 4s": 3, "the rest": 7}, "states_at_the_fermi_level_per_eV_per_atom_of_its_element": {"Mn 3d": 0.39, "Co 3d": 0.68, "As 4s": 0.039, "As 4p": 0.21}}, "ground_state": {"method": "r²SCAN", "program": "our DFT code", "energy_above_hull_meV_per_atom": 50, "magnetic_order": "ferromagnetic"}, "notes_on_the_results": {"notes": ["Within 1.5 eV of the Fermi level the density of states, per eV and atom and averaged over about 0.1 eV, is highest (1.75) at −1.30 eV. Within 1.5 eV of the Fermi level it is lowest (0.45) at −0.10 eV.", "The remaining notes are on the crystal's structure and ground state.", "The crystal lies 50 meV per atom above another structure of this formula, one built by analogy in space group P4/nmm.", "Another structure of this formula, one from the Materials Project in space group Pnma, lies 13 meV per atom below the crystal."]}, "run_times": {"this_property": ["Our DFT code, r²SCAN single point with density of states (9 atoms, 490 k-points, 3,042-point k-mesh for the density of states, spin-polarised): 42 s on 16 vCPUs (AMD EPYC)."]}}